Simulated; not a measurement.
{"film": "amorphous In–Zn oxide (In:Zn = 1:2)", "defect": "an oxygen vacancy", "method": "Plane-wave PAW DFT in VASP 6.6.1, with the potentials In_d, Ga_d_GW, Zn, O and H, at 450 eV, in a periodic amorphous cell of about 72 metal atoms, made self-consistent at the one k-point (¼, ¼, ¼). Each run begins with a rough one in PBEsol, which in a charged cell gives a BRMIX warning, as it starts from neutral atoms. Every run is a single point at a structure that r²SCAN relaxed in our DFT code, in a cell that a learned potential had quenched. A defect's structure is a minimum from a search about one site. It needn't be the lowest there, nor its charge the stable one. The cell has one defect for about 100 O, and a uniform background cancels any charge. Its O are matched to the perfect film's by the least movement, which also names any vacant site, and a distance from the defect is from the nearest of that site and its H. r²SCAN and LAK are meta-GGAs, and HSE06 is a screened hybrid. A quadrupole coupling, as NMR sees it, is C_Q = eQV_zz/h, where V_zz is the largest principal value in size of the electric field gradient at the nucleus, with the atoms at rest and no spin. η is that tensor's asymmetry, from 0 to 1, and near 1 the sign of C_Q means little. Q is 2.85783 for ²H, −25.58 for ¹⁷O, 772 for ¹¹⁵In, 107 for ⁷¹Ga and 122 for ⁶⁷Zn, in mb (Pyykkö, Mol. Phys. 116, 1328, 2018), the last good to 8%. The cores are frozen, so their polarisation is left out. The atoms described are any H, any hydroxyl's O, the nearest metal to any H on metal and, where electrons are trapped, the nearby metal or pair of metals whose spheres gain most s electrons in r²SCAN. Beside an H, those must also match the metals that hold the electrons in our DFT code. If that leaves no O or no metal, the most changed one is added, which is that within 4 Å whose 1s level the defect moves most, up or down. In, Ga and Zn count as bonded to O within 2.65, 2.35 and 2.5 Å, and to H within 2.45, 2.2 and 2.25, and H to O within 1.3.", "film's_making": "The film is modelled by 7 cubic, periodic and stoichiometric cells of 156 atoms, with no surface and no hydrogen of their own. A learned potential cooled each from a melt, at 10 K/ps from 1,900 to 700 K, at no pressure. 1 more of this film's cells was dropped for beginning to crystallise. r²SCAN relaxed the cells to zero pressure, though a cube keeps a shear stress of about 1 GPa, and aged them: it put a vacancy (neutral, and +2) or a proton at each O, or a hydride beside each metal atom, relaxed, undid that and relaxed again, and kept any form that was over 0.04 eV lower with no O–O or metal–metal bond. A wider search can still find lower ones. A sputtered or ALD film isn't made so, and its structure may differ.", "known_errors": "Against PySCF's r²SCAN with all electrons in 11 small molecules, the gradients at In, Ga and Zn were on average 10 to 12% too small with the usual potentials, and 2 to 4% with semicore ones, which free the next s and p shells. With either they were about 4% too small at O, and 3% too large at H. In four cells of amorphous InGaZnO₄, semicore potentials raised In's by 10%, Ga's by 9% and Zn's by 4%. No value here is corrected for that. In five defects' cells with the usual potentials, a cutoff of 600 eV or four k-points moved an element's in r²SCAN by under 1% on average. No larger cell was tried, and no second code has repeated a film.", "lab_check": "Against seven measured couplings of Zn, Ga and O in crystalline oxides and hydroxides, r²SCAN's median miss was 20%, which misses our bar of 15%, LAK's 20% and HSE06's 18%. r²SCAN's were 20 to 26% too small at three Ga, 43% at the one Zn, and up to 17% too large at three O. With semicore potentials, which we tried afterwards, its median miss was 18%. We found none at In or H, or in a film.", "series": "Quadrupole couplings: oxygen vacancies in amorphous In–Zn oxide (In:Zn = 1:2)", "cell": {"name": "cell 1, site 143", "atoms_with_no_defect": "In24 Zn48 O84", "side_Å": 12.46, "film's_density_g/cm³": 6.17}, "charge": "+2", "metals_about_the_vacant_site_in_the_perfect_film": "In2Zn2", "atoms_within_4_Å_of_the_defect_or_described_below,_by_their_numbers_in_this_cell,_xyz_in_Å": "the vacant site: 0.00 0.00 0.00; In 5: -1.01 -1.97 0.26; Zn 25: 0.18 1.94 1.13; Zn 29: -0.92 0.04 -2.25; O 141: 1.97 1.34 0.72; In 21: 2.38 -0.69 0.64; O 144: -0.58 -1.76 -1.84; O 102: 1.22 -2.35 0.16; O 133: -1.20 -1.11 2.19; O 136: -1.81 1.70 1.36; O 154: 0.15 1.52 -2.56; O 121: 2.67 -0.67 -1.61; O 110: -3.02 -1.25 0.33; Zn 56: -2.82 0.04 1.81; Zn 31: 0.13 -0.19 3.36; In 10: 1.53 -2.43 -2.04; O 111: 1.84 -1.07 2.85; Zn 70: 1.85 0.44 -3.02; O 132: 0.01 3.59 0.18; O 143: 0.20 1.76 3.17; Zn 51: -2.95 2.41 -0.02; O 103: -2.79 -0.35 -2.60", "about_this_form": ["The film doesn't go back once this defect is undone, so its changes include a lasting rearrangement."], "nuclei": [{"nucleus": "¹⁷O of atom 144", "is": "the most changed O within 4 Å", "neighbours_(and_how_many_O_each_metal_has)": "Zn at 1.88 Å (3 O), In at 2.16 Å (5 O), In at 2.23 Å (6 O), In at 2.51 Å (6 O)", "from_the_defect_Å": 2.62, "in_the_perfect_film": "Zn at 1.96 Å (4 O), Zn at 2.05 Å (4 O), In at 2.22 Å (6 O), In at 2.24 Å (5 O)", "moved_from_there_Å": 0.42, "in_the_perfect_film_in_r²SCAN": {"C_Q_MHz": 3.31, "η": 0.12}, "C_Q_MHz": {"r²SCAN": 1.49, "LAK": 1.46, "HSE06": -1.57}, "η": {"r²SCAN": 0.96, "LAK": 0.97, "HSE06": 0.94}}, {"nucleus": "⁶⁷Zn of atom 29", "is": "the most changed metal within 4 Å", "neighbours": "O at 1.85, 1.88 and 1.95 Å; nearest metal Zn at 2.90 Å", "from_the_defect_Å": 2.43, "in_the_perfect_film": "O at 1.93, 1.96, 1.99 and 2.04 Å; nearest metal Zn at 2.82 Å", "moved_from_there_Å": 0.45, "in_the_perfect_film_in_r²SCAN": {"C_Q_MHz": 32.0, "η": 0.4}, "C_Q_MHz": {"r²SCAN": 53.5, "LAK": 54.4, "HSE06": 54.5}, "η": {"r²SCAN": 0.45, "LAK": 0.43, "HSE06": 0.49}}], "other_atoms_within_4_Å": {"columns": "the atom (and its neighbours), its distance from the defect in Å, C_Q in MHz in the perfect film in r²SCAN, the same here in r²SCAN, LAK and HSE06, and η here in r²SCAN", "rows": ["In 5 (5 O) 2.23 218 -186 -184 -199 0.81", "Zn 25 (4 O, was 5 O) 2.25 10.8 35.5 36.0 35.8 0.14", "O 141 (In2Zn) 2.49 4.59 5.97 5.60 6.23 0.46", "In 21 (5 O, was 6 O) 2.56 268 -219 -217 -229 0.85", "O 102 (In3Zn, was In2Zn) 2.65 3.92 -2.33 -2.19 -2.38 0.61", "O 133 (InZn3) 2.74 -1.67 -2.79 -2.68 -2.96 0.80", "O 136 (InZn3) 2.83 -2.68 2.04 1.93 2.09 0.61", "O 154 (InZn3) 2.98 -4.28 -3.69 -3.50 -3.88 0.49", "O 121 (In2Zn2) 3.19 1.28 1.92 1.72 2.05 0.62", "O 110 (InZn3) 3.28 1.40 -2.17 -2.08 -2.32 0.44", "Zn 56 (4 O) 3.35 22.8 23.5 24.1 23.9 0.50", "Zn 31 (4 O) 3.37 18.1 -15.2 -15.4 -16.0 0.85", "In 10 (6 O, was 5 O) 3.53 259 231 228 244 0.37", "O 111 (In2Zn2) 3.56 2.15 1.89 1.71 2.09 0.34", "Zn 70 (4 O) 3.57 -20.7 -26.3 -26.6 -27.6 0.42", "O 132 (InZn2) 3.59 4.78 5.02 4.67 5.26 0.13", "O 143 (InZn3) 3.63 2.83 2.83 2.74 2.91 0.18", "Zn 51 (4 O) 3.80 -18.1 -17.6 -17.9 -18.5 0.30", "O 103 (In2Zn2) 3.83 -3.50 -4.02 -3.89 4.22 1.00"]}, "run_times": ["r²SCAN ground state, with core levels and field gradients, in VASP, 2 runs (155 to 156 atoms): 562 to 585 s each on 16 vCPUs (AMD EPYC).", "LAK ground state, with core levels and field gradients, in VASP (155 atoms): 760 s on 16 vCPUs (Intel Xeon).", "HSE06 ground state, with core levels and field gradients, in VASP (155 atoms): 1,689 s on 16 vCPUs (AMD EPYC)."]}